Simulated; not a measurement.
{"formula": "Rb6I3BrCl2", "space_group": "C2/m", "property": "Bader charges", "method": {"name": "r²SCAN+rVV10, with Bader's analysis of the density", "program": "our DFT code", "known_error": "In our tests on over 100 crystals, our DFT code's and VASP's mean charges of an element differed by 0.01 e in the median, and by about 0.3 e at most, in perchlorates, where our DFT code's match a calculation with all the electrons."}, "notes": ["A Bader charge is not an oxidation state: in a salt it's usually smaller, and in an alloy it also counts how the atoms share the space.", "Our own script averages the atoms' charges, and gives any maximum of the density on a bond between two like atoms of a non-metal or metalloid to those atoms.", "The values leave out spin–orbit coupling.", "The remaining notes are on the crystal's structure and ground state.", "The gap of a halide in r²SCAN+rVV10 is typically 25 to 35% too narrow, by our tests.", "With spin–orbit coupling a gap in r²SCAN+rVV10 is usually too narrow, so it needn't be nearer the real one than the gap without."], "values": {"mean_charges_e": {"Rb": 0.83, "I": -0.81, "Br": -0.84, "Cl": -0.86}, "mean_basin_volumes_Å3": {"Rb": 29.9, "I": 61.9, "Br": 49.0, "Cl": 42.1}}, "structure": {"cell": {"a": 8.522, "b": 14.758, "c": 8.556, "beta": 109.4}, "sites": [["Rb", "4i", 0.2327, 0, 0.722], ["Rb", "8j", 0.2455, 0.3293, 0.7249], ["I", "2a", 0, 0, 0], ["I", "4g", 0, 0.3366, 0], ["Br", "2d", 0, 0.5, 0.5], ["Cl", "4h", 0, 0.1672, 0.5]], "relaxed_in": "r²SCAN+rVV10", "starting_structure": "a calculated one from the Alexandria database"}, "ground_state": {"method": "r²SCAN+rVV10", "program": "our DFT code", "energy_above_hull_meV_per_atom": 14, "magnetic_order": "none"}, "run_times": {"this_property": ["Our DFT code, r²SCAN+rVV10 single point with Bader charges (12 atoms, 84 k-points): 22 s on 16 vCPUs (Intel Xeon)."]}}